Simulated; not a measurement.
{"formula": "Cr4RuPd", "space_group": "F-43m", "property": "Mössbauer parameters", "of": {"nucleus": "99Ru"}, "method": {"name": "r²SCAN", "program": "dft", "known_error": "In our tests its isomer shifts missed 11 measured ones by 0.06 mm/s on average, of a range of 1.9."}, "notes": ["The parameters are for atoms at rest. Velocities are for the γ ray of 89.4 keV.", "The isomer shift is against Ru metal, from the density at the nucleus by a straight line that is fitted to the measured shifts of 11 sites. Four of those are complex ions, which we calculated in salts of our own choice."], "values": {"sites": {"Ru": {"isomer_shift_mm_per_s": -0.13, "quadrupole_coupling_mm_per_s": 0}}}, "structure": {"cell": {"a": 6.654}, "sites": [["Cr", "16e", 0.6233, 0.6233, 0.6233], ["Ru", "4a", 0, 0, 0], ["Pd", "4c", 0.25, 0.25, 0.25]], "relaxed_in": "r²SCAN", "starting_structure": "a calculated one from the Alexandria database"}, "ground_state": {"method": "r²SCAN", "program": "dft", "energy_above_hull_meV_per_atom": 307, "magnetic_order": "none"}, "notes_on_the_results": {"notes": ["By Löwdin's projections, Ru's d orbitals hold 7.30 electrons. These counts move charge from anions to cations, so they compare only between sites with like neighbours, and to about 0.03 electron."]}, "run_times": {"this_property": ["r²SCAN single point with electric field gradients, 2 runs (6 atoms): 17 s (14×14×14 k-mesh) and 27 s (5,488 k-points) on 4 vCPUs (Intel Xeon).", "r²SCAN single point (6 atoms, 11×11×11 k-mesh): 21 s on 4 vCPUs (Intel Xeon).", "Together these used 4.3 vCPU-minutes."]}}